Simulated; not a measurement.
{"formula": "AgBS2", "space_group": "I-42d", "property": "effective masses", "method": {"name": "r²SCAN without spin–orbit coupling or phonons, as the bare bands' conductivity masses, averaged over each edge's carriers at 300 K", "program": "The DFT code and BoltzTraP2 26.3.1", "known_error": "In our tests against HSE06 with spin–orbit coupling, r²SCAN's mean masses were 8% off for the electrons of 12 semiconductors and 13% off for the holes of nine, which were mostly too light."}, "notes": ["A carrier's mass is the harmonic mean over directions.", "The distance to the next band is the least at one k-point, among the states within 0.1 eV of the edge.", "Coordinates of k are in the reciprocal axes of the conventional cell.", "The remaining notes are on the crystal's structure and ground state.", "r²SCAN puts Cu's and Ag's filled d levels too high, so such a compound's gap is typically 0.6 to 1.1 eV too narrow, and can close."], "structure": {"cell": {"a": 5.499, "c": 8.539}, "sites": [["Ag", "4a", 0, 0, 0], ["B", "4b", 0, 0, 0.5], ["S", "8d", 0.3397, 0.25, 0.125]], "relaxed_in": "r²SCAN", "starting_structure": "a calculated one from the Alexandria database"}, "values": {"electron_mass_mₑ": 0.39, "electron_masses_by_direction_mₑ": {"in the ab plane": 0.42, "along c": 0.33}, "electron_density_of_states_mass_mₑ": 0.38, "effective_density_of_conduction_states_at_300_K_per_cm3": 5.9e+18, "conduction_bottom_at": "Γ", "distance_to_the_next_conduction_band_eV": 0.79, "hole_mass_mₑ": 1.0, "hole_masses_by_direction_mₑ": {"in the ab plane": 0.87, "along c": 1.8}, "hole_density_of_states_mass_mₑ": 3.2, "effective_density_of_valence_states_at_300_K_per_cm3": 1.5e+20, "valence_top_at": "near k = (0.64, 0, 0)", "distance_to_the_next_valence_band_eV": 0.05}, "ground_state": {"method": "r²SCAN", "program": "dft", "energy_above_hull_meV_per_atom": 44, "magnetic_order": "none"}, "notes_on_the_results": {"notes": ["The remaining notes are on the crystal's structure and ground state.", "The crystal lies 44 meV per atom above another structure of this formula, one built by analogy with a form of NaBS₂, in space group R3c."]}, "run_times": {"this_property": ["r²SCAN single point with band energies, 3 runs (8 atoms, 75 k-points): from 7 s (bands at 1 k-point) to 16 s (bands at 74 k-points) on 4 vCPUs (AMD EPYC), summing to 34 s.", "r²SCAN single point with band energies, 4 runs (8 atoms, 75 k-points): from 7 s (bands at 257 k-points) to 17 s (bands at 272 k-points) on 16 vCPUs (AMD EPYC), summing to 44 s.", "BoltzTraP2, band interpolation and Boltzmann transport (8 atoms, 3 bands, 617 irreducible k-points): 34 s on 4 vCPUs (Intel Xeon).", "Together these used 16 vCPU-minutes."]}}